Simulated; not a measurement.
{"formula": "HfNb3Fe8", "space_group": "P3m1", "property": "magnetocrystalline anisotropy and orbital moments", "method": {"name": "r²SCAN with spin–orbit coupling, in the projected form, by second variation, summed by tetrahedra, without the spins' canting", "program": "dft", "known_error": "On 20 ferromagnetic metals in our tests, given their measured structures and orders, it had the measured easy direction for 16 and the anisotropy constant within a factor of two for 10, but another order can reverse its sign. r²SCAN has no unique form for spins that can tilt. On 60 random magnets with small cells, in the DFT code but with smearing, older PAW data and coarser k-meshes, the spin–orbit part in its multicollinear form, which we trust less, differed from the projected form's by a median of 21%, and had the other sign for 6."}, "notes": ["The anisotropy is for 0 K, and includes the dipolar energy. We haven't tested the orbital moments against measurements.", "An element's sites are numbered as they come in the structure.", "The remaining notes are on the crystal's structure and ground state.", "r²SCAN puts the magnetic metals Cr, Fe and Co too low in energy beside many of their compounds, so one that has been made can seem unstable, most of all where that element is among its competing phases.", "A non-collinear magnetic order, of which none was calculated, may be lower.", "r²SCAN can give a metal moments that are too large, or that the real one lacks, and can choose the wrong order."], "caution": "Some of these results are doubtful; see the notes after them.", "structure": {"cell": {"a": 4.908, "c": 8.009}, "sites": [["Hf", "1a", 0, 0, 0], ["Nb", "1a", 0, 0, 0.3858], ["Nb", "1b", "1/3", "2/3", 0.4958], ["Nb", "1b", "1/3", "2/3", 0.8747], ["Fe", "1c", "2/3", "1/3", 0.4376], ["Fe", "1c", "2/3", "1/3", 0.9385], ["Fe", "3d", 0.4982, 0.5018, 0.1888], ["Fe", "3d", 0.8351, 0.1649, 0.6877]], "relaxed_in": "r²SCAN", "starting_structure": "a calculated one from the Alexandria database"}, "values": {"anisotropy_constant_MJ_per_m3": -0.17, "anisotropy_energy_meV_per_magnetic_atom": -0.022, "easy_plane_at_right_angles_to": "c", "direction_is_clear_of_the_k_point_error": true, "field_that_turns_it_out_of_the_plane_T": 0.36, "spin_magnetisation_T": 1.17, "orbital_moments_μB": {"spins along c": {"Hf": -0.02, "Nb1": 0.014, "Nb2": 0.005, "Nb3": -0.038, "Fe1": 0.045, "Fe2": 0.049, "Fe3": 0.043, "Fe4": 0.04}, "spins along a": {"Hf": -0.023, "Nb1": -0.002, "Nb2": 0.009, "Nb3": -0.017, "Fe1": 0.043, "Fe2": 0.042, "Fe3": 0.045, "Fe4": 0.044}}}, "ground_state": {"method": "r²SCAN", "program": "dft", "energy_above_hull_meV_per_atom": 9, "magnetic_order": "ferrimagnetic"}, "notes_on_the_results": {"notes": ["Spin–orbit coupling is added to the collinear state by second variation. In r²SCAN the spin moments within atomic spheres are Hf −0.45, Nb1 −0.32, Nb2 −0.22, Nb3 −0.68, Fe1 2.66, Fe2 2.57, Fe3 2.51, Fe4 2.55 μB. The magnetic atoms are taken to be those of Fe1, Fe2, Fe3 and Fe4.", "The spins lie in the plane at right angles to c. Along c they cost 0.0218 meV per magnetic atom more, so K = −0.167 MJ/m³, to within about 0.058 from the k-points and how they are summed.", "In meV per magnetic atom, the energy along a less that along c is made of −0.0281 from spin–orbit coupling in second variation with smearing, +0.0041 from removing the smearing and +0.0023 from the dipolar fields between the atoms (without a sample's shape). Half the change in each element's spin–orbit energy is Hf +0.0679, Nb −0.0561, Fe −0.0436. That splits what two elements cause together equally between them, and would add up to the first part if second order were exact.", "Orbital moments are means over a site's atoms, projected on orthogonalised (Löwdin) atomic orbitals, in second variation, and positive where parallel to the atom's spin.", "As a magnet it has no easy axis, and so no magnetic hardness.", "The elements' parts nearly cancel, so second variation may be far off a self-consistent result.", "The dipolar part is summed over the spin density of the run without spin–orbit coupling. It leaves out each atom's field on itself, taking an atom to be all the points that lie nearest to it. With touching spheres as the atoms, it would be +0.0026 meV per magnetic atom, in place of +0.0023.", "In its projected form, r²SCAN sees the spin density only along the direction that is being tested, so a tilt of the spins away from that direction has no exchange field. Symmetry lets the spins cant when they lie along some of these directions. The projected form leaves out the energy of that canting, which can exceed the whole anisotropy, and reverse its sign.", "The finest k-mesh has 2,304 points. The directions' energies are summed on it by tetrahedra, which have no smearing but converge more slowly with the k-mesh. The density, the spin and orbital moments and the elements' shares have a Gaussian smearing of 0.1 eV. The PAW data and the cutoff, of 561 eV, are the defaults of the DFT code."]}, "run_times": {"this_property": ["r²SCAN single point (12 atoms, 288 k-points, spin-polarised): 59 s on 4 vCPUs (Intel Xeon).", "NumPy and SciPy, dipolar sum over the spin density: 7 s on 4 vCPUs (Intel Xeon).", "r²SCAN single point with force-theorem magnetic anisotropy, continued from the converged state (12 atoms, 288 k-points, 2,304-point k-mesh for the non-self-consistent bands, spin-polarised): 11 min on 4 vCPUs (Intel Xeon).", "Together these used 48 vCPU-minutes."]}}